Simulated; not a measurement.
{"formula": "TiV5Pd2", "space_group": "P-4m2", "property": "magnetic ground state among collinear orders", "method": {"name": "r²SCAN", "program": "dft", "known_error": "On metals of V to Ni other than oxides and halides in our tests, it told rightly whether a magnet has a net moment or is an antiferromagnet in 82 of 96, made strong magnets' net moments 14% too large on average, and gave moments to 13 of 22 that have no magnetic order. Its competing phases and elements may have used any of our builds. Put on one zero, their energies agreed within 0.13 meV per atom in nine of ten, but about one magnetic run in fifty ended in another state."}, "notes": ["The moments are spins alone, and a site's is that within a sphere whose radius is about 0.4 of its atom's shortest bond.", "A label such as V2 counts that element's sites, in the structure's order.", "Plain r²SCAN's moments in the antiferromagnetic metals that we tested were about right where the measured ones are large, but 1 to 2 μB too high where those are about 2 μB or less. Plain r²SCAN also gives moments, small or large, to many metals that have no magnetic order."], "caution": "Some of these results are doubtful; see the notes after them.", "values": {"magnetic_order": "antiferromagnetic", "kind_of_order_is_decided_in_this_method": true, "net_moment_μB_per_formula_unit": 0.0, "site_moments_μB": {"V2": [0.9, -0.9]}, "list_of_orders": [{"order": "the ground state's order (spins opposed in all of the V2–V2 pairs at 2.39 Å, all at 2.42 Å and half at 2.89 Å)", "energy_meV_per_magnetic_atom": -16.5}, {"order": "spins opposed in all of the V2–V2 pairs at 2.39 Å, all at 2.42 Å, none of the V1–V1 pairs at 4.81 Å and none at 4.85 Å (0.4 to 1.0 μB on only 3/5 of the V)", "energy_meV_per_magnetic_atom": -15.5}, {"order": "spins opposed in none of the V1–V1 pairs at 4.81 Å and all at 4.85 Å (1.2 μB on only 1/5 of the V)", "energy_meV_per_magnetic_atom": -5.8}, {"order": "parallel spins (0.8 μB on only 1/5 of the V)", "energy_meV_per_magnetic_atom": 0}]}, "structure": {"cell": {"a": 4.833, "c": 4.85}, "sites": [["Ti", "1a", 0, 0, 0], ["V", "1d", 0, 0, 0.5], ["V", "4k", 0.2496, 0.5, 0.2557], ["Pd", "2g", 0, 0.5, 0.7528]], "relaxed_in": "r²SCAN", "starting_structure": "a calculated one from the Open Quantum Materials Database"}, "ground_state": {"method": "r²SCAN", "program": "dft", "energy_above_hull_meV_per_atom": 59}, "notes_on_the_results": {"notes": ["By their coarse meshes of k-points, the list's energies can be several meV off.", "Spins are opposed in all of the V2–V2 pairs at 2.42 Å and in half at 2.92 Å. The spins form alternating (110) layers, 1.7 Å apart.", "This is the lowest state found from 17 collinear starts. The list's distances and energies, per magnetic atom, are from rougher runs with fewer k-points, on the structure relaxed from parallel spins. With the two compared states relaxed and with the full k-points, this state lies 19.1 meV per magnetic atom below parallel spins. The list leaves out further states, from −4.0 up. The atoms that count as magnetic here are 4/5 of the V."]}}